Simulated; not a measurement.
{"formula": "ZnP2O6", "space_group": "C2/c", "property": "Bader charges", "method": {"name": "r²SCAN, with Bader's analysis of the density", "program": "our DFT code", "known_error": "In our tests on over 100 crystals, our DFT code's and VASP's mean charges of an element differed by 0.01 e in the median, and by about 0.3 e at most, in perchlorates, where our DFT code's match a calculation with all the electrons."}, "notes": ["Sites are numbered by element in the order of the structure's list, and are given only where an element's atoms differ by 0.05 e or more.", "A Bader charge is not an oxidation state: in a salt it's usually smaller, and in an alloy it also counts how the atoms share the space.", "Our own script averages the atoms' charges, and gives any maximum of the density on a bond between two like atoms of a non-metal or metalloid to those atoms.", "The remaining notes are on the crystal's structure and ground state.", "The gap in r²SCAN is typically 20 to 30% too narrow, by our tests."], "values": {"mean_charges_e": {"Zn": 1.49, "P": 3.89, "O": -1.54}, "charges_of_unlike_sites_e": {"O1": -1.51, "O2": -1.6, "O3": -1.52}, "mean_basin_volumes_Å3": {"Zn": 8.8, "P": 2.8, "O": 14.5}}, "structure": {"cell": {"a": 9.752, "b": 8.875, "c": 4.982, "beta": 108.43}, "sites": [["Zn", "4e", 0, 0.1171, 0.25], ["P", "8f", 0.2132, 0.4102, 0.2412], ["O", "8f", 0.125, 0.0733, 0.6577], ["O", "8f", 0.148, 0.494, 0.4585], ["O", "8f", 0.1496, 0.2571, 0.1912]], "relaxed_in": "r²SCAN", "starting_structure": "a measured one from the Crystallography Open Database"}, "ground_state": {"method": "r²SCAN", "program": "our DFT code", "energy_above_hull_meV_per_atom": 0, "magnetic_order": "none"}, "run_times": {"this_property": ["Our DFT code, r²SCAN single point with Bader charges (18 atoms, 196 k-points): 12 s on 16 vCPUs (Intel Xeon)."]}}